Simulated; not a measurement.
{"formula": "Ba2LaAlS5", "space_group": "Cmc2_1", "property": "Pockels effect", "method": {"name": "r²SCAN perturbation theory for χ⁽²⁾, the Raman tensors and the Born charges, and r²SCAN+rVV10 finite displacements for the vibrations at Γ, in a clamped cell at 0 K and at low optical frequency", "program": "The DFT code, with our own scripts for combining those by Veithen, Gonze and Ghosez's formula", "known_error": "In our tests on ten bulk crystals with gaps over 1.5 eV in r²SCAN, a main entry was typically 16% from the measured one and 0.6 to 1.3 times it, but three or four times off against films of AlN and GaN, and other entries were rougher."}, "notes": ["r is in Voigt's notation, with x, y and z along a, b and c. Symmetry gives the entries that aren't listed, and all change sign in the inverted crystal.", "Each largest value is over all polarisations of the light and directions of the field. The field's sense, which isn't given, is the one that makes r positive, and its parts' signs follow that.", "A field E changes the refractive index n by −n³rE/2.", "A direction in square brackets is a lattice vector's.", "The remaining notes are on the crystal's structure and ground state.", "The gap in r²SCAN+rVV10 is typically 20 to 30% too narrow, by our tests."], "structure": {"cell": {"a": 4.134, "b": 18.128, "c": 13.079}, "sites": [["Ba", "4a", 0, 0.1143, 0], ["Ba", "4a", 0, 0.1282, 0.3484], ["La", "4a", 0, 0.1989, 0.6514], ["Al", "4a", 0, 0.4487, 0.2668], ["S", "4a", 0, 0.0317, 0.6791], ["S", "4a", 0, 0.2954, 0.0054], ["S", "4a", 0, 0.3263, 0.3079], ["S", "4a", 0, 0.35, 0.6723], ["S", "4a", 0, 0.4938, 0.9145]], "relaxed_in": "r²SCAN+rVV10", "starting_structure": "a calculated one from the Alexandria database"}, "values": {"largest_r_pm_per_V": 2.08, "largest_n3r_pm_per_V": 21.9, "largest_n3r_over_the_permittivity_along_the_field_pm_per_V": 1.97, "of_the_largest_r": {"light_polarised": "along [011]", "field": "at θ = 45° from z and φ = 90° from x", "electrons_part_pm_per_V": 0.91, "ions_part_pm_per_V": 1.17, "clamped_permittivity_along_the_field": 11.1}, "r_pm_per_V": {"r23": -1.8, "r42": -1.55, "r33": -0.86, "r13": 0.48, "r51": 0.45}, "electrons_parts_pm_per_V": {"r23": -0.68, "r42": -0.7, "r33": -0.53, "r13": 0.36, "r51": 0.39}, "ions_parts_pm_per_V": {"r23": -1.12, "r42": -0.85, "r33": -0.33, "r13": 0.12, "r51": 0.05}, "refractive_indices_for_light_polarised": {"along a": 2.256, "along b": 2.201, "along c": 2.168}}, "ground_state": {"method": "r²SCAN+rVV10", "program": "dft", "energy_above_hull_meV_per_atom": 45, "magnetic_order": "none"}, "notes_on_the_results": {"notes": ["The electrons' response keeps r²SCAN's own gap, which is about 2.5 eV on its k-mesh, though a mesh can miss the band edges. The cell is clamped, as above its acoustic resonances, so the part that a piezoelectric strain adds is left out.", "The product n³r is largest for about the same light and field as r.", "The ratio of n³r to the clamped permittivity along the field is largest for about the same light and field as r."]}, "run_times": {"this_property": ["r²SCAN DFPT Raman tensors and χ⁽²⁾ with their ground state (18 atoms, 20 k-points, 40-point k-mesh for the density and further k-points of its own for the field's response): 1.7 min on 16 vCPUs (AMD EPYC).", "r²SCAN+rVV10 finite-difference Γ-point phonons with their ground state (18 atoms, 40 k-points): 2.1 min on 16 vCPUs (AMD EPYC).", "r²SCAN DFPT permittivity and Born charges with their ground state (18 atoms, 40 k-points, further k-points of its own for the field's response): 27 s on 16 vCPUs (AMD EPYC).", "Together these used 67 vCPU-minutes."]}}